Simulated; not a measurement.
{"step": "H in the O vacancy + H on a nearby anion → the vacancy + H₂, in a cell of charge +2", "site": "a vacancy of O", "place": "5.1 Å into the amorphous Al₂O₃ from interface 2, amorphous In₃GaZn₂O₈ over amorphous Al₂O₃", "stack": "amorphous Al₂O₃ on amorphous In₃GaZn₂O₈", "series": ["the reactions of one O vacancy (at O234, a vacancy of O) in a stack of amorphous Al₂O₃ on amorphous In₃GaZn₂O₈, by the reagent", "the step H in the O vacancy + H on a nearby anion → the vacancy + H₂, in a cell of charge +2, at the O vacancy of amorphous Al₂O₃ in a stack of amorphous Al₂O₃ on amorphous In₃GaZn₂O₈, by its depth at interface 2, amorphous In₃GaZn₂O₈ over amorphous Al₂O₃", "H in the O vacancy + H on a nearby anion → the vacancy + H₂, in a cell of charge +2, at the vacancy that O234 leaves in a stack of amorphous Al₂O₃ on amorphous InGa₃Zn₂O₈, and in stacks made from the same glass, by the channel's share of In among In and Ga"], "model": "The clean cell has 270 atoms and is 11.0 × 11.0 Å in the plane. It repeats 15 Å of amorphous In₃GaZn₂O₈ and 12 Å of amorphous Al₂O₃, with no vacuum. The periodic stack has 15 Å of amorphous In₃GaZn₂O₈ and 12 Å of amorphous Al₂O₃, with two abrupt interfaces and no hydrogen. Both glasses were melted and quenched together, with walls to keep their cations from mixing, on the learned potential NEP89, and then annealed on the learned potential PET-MAD, while a restraint kept the layers from polarising along the normal. This one was chosen from 8 that r²SCAN relaxed, by their energies, gaps, built-in fields and odd coordinations. It was quenched as InGaZnO₄, and In then replaced half of the Ga, evenly in depth and on the sites with more neighbours. r²SCAN aged it by keeping whichever of 882 local disturbances lowered it, and relaxed its atoms and its period at a fixed area. The glass rearranged on that replacement, with atoms moving by up to 2.1 Å, so a site may have other neighbours than in the InGaZnO₄ stack. It is one model of many possible local structures.", "method": "Plane-wave PAW DFT in our DFT code, with waves that fade out about a cutoff of 510 eV and end at 561, the one k-point (¼, ¼, ¼) and 0.01 eV of Gaussian smearing. A model of springs sketched routes for this step, with its possible partners and the sides from which they meet. A learned potential followed those, and proposed 4 routes. The meta-GGA r²SCAN took a single point at each one's top, and relaxed the ends of each, with all atoms free in a fixed lattice. It ran a climbing-image nudged elastic band of five inner images on 1 of them. The screened hybrid HSE06 then relaxed that route's ends and band again. The values in the double range-separated hybrid HISS are single points on HSE06's structures. A charge's periodic images are removed by this study's own solution of Komsa and Pasquarello's model for layered dielectrics. A band edge is the bulk's in the same functional, lined up by the potential in its layer. Every functional's start, top and end were solved with a search for lower electronic states. This is one step at one site of one model, and another mechanism can be lower. The energies have no vibrations, tunnelling or temperature.", "known_errors": "Against 10 measured activation energies of H₂'s reaction with dangling bonds and of the H's loss, with zero-point terms, HSE06 was 0.35 eV off on average (16% of their size). That missed our marks, but beat predicting no change between like cases. The others' mean misses were: HISS 0.36 eV (17%), r²SCAN 0.39 eV (18%). At the Si and Ge of a channel, its barriers counted from H₂ in the gas were on average 0.33 eV too low (21%), and its energies to free an H atom 0.48 eV too high (18%). Some of the measured barriers count from H₂ dissolved in the oxide, which could move that first error by 0.1 eV (6%) either way. Those are all in Si, SiGe, SiC or SiO₂, and no other material's, passivant's or step's energy was checked. In 162 cases drawn at random, a wider search from another seed found a top over 0.1 eV lower in r²SCAN for 11, by up to 1.05 eV (65% of its barrier). In 124 cases, VASP's r²SCAN barrier on the same structures differed by 0.01 eV on average (0.9%).", "notes": ["In HSE06 and r²SCAN the end's H₂ is stretched, so it is bound to the site and not free.", "In HSE06 and r²SCAN the program warned that an end may lie above its minimum, which would make the barrier from it too low.", "The two paths differ in whether Ga11–O264, Zn44–O104, Al161–O255 and Zn44–O264 change, so some of the functionals' spread may come from that."], "conventions": "The reaction energy is the end's less the start's. Each is this route's own local minimum, with the reactants or the products side by side, and their lowest form can lie well under it. Atoms keep their numbers in the clean stack, but for added ones and the site's own H, which follow those, and z runs across the layers. Each near atom is given in one periodic image, so a bond may cross the cell's edge. An IAO charge is an atom's charge in our DFT code's intrinsic atomic orbitals. This thin cell's gap is wider than the bulk's, so it can hold a carrier on atoms that it would leave in a thick layer.", "bonds_in_HSE06": {"broken": ["Ga11–O264", "Zn44–O104", "Al150–H271", "Al151–O233", "Al161–O255", "O270–H272"], "formed": ["Zn44–O264", "O73–Al151", "H271–H272"]}, "barrier_eV": {"HSE06": 1.01, "HISS": 1.11, "r²SCAN": 0.93}, "reverse_barrier_eV": {"HSE06": 0.07, "HISS": 0.13, "r²SCAN": 0.06}, "reaction_energy_eV": {"HSE06": 0.94, "HISS": 0.98, "r²SCAN": 0.87}, "agreement_of_the_functionals": {"spread_of_the_barrier": "0.18 eV, or 18% of HSE06's barrier", "all_give_the_reaction_energy_one_sign": true}, "paths": {"HSE06": {"distance_along_it_angstrom": [0.0, 0.55, 0.9, 1.38, 1.92, 2.42, 2.96], "uncorrected_energy_eV": [0.0, -0.02, -0.04, 0.04, 0.46, 1.02, 0.95], "lengths_angstrom": {"Ga11–O264": [2.21, 2.23, 2.33, 2.5, 2.51, 2.51, 2.52], "Zn44–O104": [2.2, 2.22, 2.34, 2.52, 2.53, 2.53, 2.55], "Zn44–O264": [2.53, 2.5, 2.34, 2.17, 2.16, 2.15, 2.14], "O73–Al151": [2.74, 2.17, 2.0, 1.97, 1.95, 1.95, 1.94], "Al150–H271": [1.67, 1.68, 1.69, 1.72, 1.88, 2.03, 2.21], "Al151–O233": [1.96, 2.22, 2.4, 2.46, 2.49, 2.5, 2.53], "Al158–H271": [2.79, 2.78, 2.79, 2.86, 2.9, 2.91, 2.68], "Al161–O255": [1.99, 2.05, 2.08, 2.12, 2.19, 2.24, 2.29], "Al167–H271": [1.65, 1.66, 1.66, 1.67, 1.68, 1.76, 1.86], "O270–H272": [0.98, 0.98, 0.98, 0.97, 1.0, 1.42, 1.82], "H271–H272": [2.21, 2.18, 2.15, 1.88, 1.35, 0.87, 0.78]}}, "r²SCAN": {"distance_along_it_angstrom": [0.0, 0.46, 0.84, 1.3, 1.7, 2.17, 2.7], "uncorrected_energy_eV": [0.0, 0.0, -0.02, 0.17, 0.54, 0.97, 0.92], "lengths_angstrom": {"O73–Al151": [2.73, 2.26, 2.0, 1.97, 1.96, 1.96, 1.95], "Al150–H271": [1.67, 1.68, 1.69, 1.75, 1.89, 2.03, 2.22], "Al151–O233": [1.97, 2.16, 2.41, 2.46, 2.48, 2.49, 2.51], "Al158–H271": [2.78, 2.78, 2.79, 2.88, 2.9, 2.9, 2.67], "Al167–H271": [1.65, 1.66, 1.66, 1.67, 1.68, 1.76, 1.86], "O270–H272": [0.99, 0.99, 0.98, 0.98, 1.02, 1.44, 1.82], "H271–H272": [2.24, 2.2, 2.14, 1.69, 1.3, 0.87, 0.78]}}}, "hydrogen's_vibrations_in_r²SCAN": {"moving_atoms_with_all_others_held": ["H271", "H272"], "harmonic_modes_per_cm": {"start": [788, 894, 977, 1127, 2112, 3241], "top": ["290i", 598, 985, 1211, 1686, 2605], "end": [320, 487, 823, 1001, 1301, 3809]}, "zero_point_energy_to_add_eV": {"barrier": {"H": -0.127, "D": -0.09}, "reverse_barrier": {"H": -0.041, "D": -0.029}, "reaction_energy": {"H": -0.087, "D": -0.061}}}, "rates": {"about": "Estimates as (kT/h) exp(−barrier/kT), with any zero-point term above, and with no entropy or tunnelling. They are for atoms that already lie as at that end, so the supply of a reactant isn't in them. A barrier under 0.15 eV has none, nor has a path with no top between its ends, or an end that is held or that lies over a dip. The isotope ratio is from the harmonic partition functions of the modes above. An error of 0.1 eV is a factor of 18 at 125 °C, and of 6 at 400 °C.", "forward at 125 °C": {"log10_per_second": {"HSE06": 1.7, "HISS": 0.5, "r²SCAN": 2.8}, "spread_in_decades": 2.3, "rate_over_that_with_D_for_every_moving_H": 3.0}, "forward at 400 °C": {"log10_per_second": {"HSE06": 6.5, "HISS": 5.8, "r²SCAN": 7.1}, "spread_in_decades": 1.3, "rate_over_that_with_D_for_every_moving_H": 2.1}}, "electrons_in_HSE06": {"gap of amorphous In₃GaZn₂O₈, eV": 2.26, "start": {"iao_charges": {"H271": -0.28, "H272": 0.4, "Al167": 1.26, "Al158": 1.38, "Al150": 1.2, "O270": -0.72}}, "top": {"iao_charges": {"H271": -0.14, "H272": 0.24, "Al167": 1.31, "Al158": 1.37, "Al150": 1.28, "O270": -0.85}}, "end": {"iao_charges": {"H271": 0.01, "H272": 0.14, "Al167": 1.33, "Al158": 1.36, "Al150": 1.27, "O270": -0.89}}}, "ends_in_HSE06": {"start": [{"atom": "H271", "bonds_angstrom": {"Al167": 1.655, "Al150": 1.673}, "bond_angles_degrees": [148.0]}, {"atom": "H272", "bonds_angstrom": {"O270": 0.982}}, {"atom": "Al167", "bonds_angstrom": {"H271": 1.655, "O201": 1.753, "O213": 1.76, "O220": 1.766, "O200": 2.01}}, {"atom": "Al158", "bonds_angstrom": {"O236": 1.725, "O267": 1.764, "O249": 1.809, "O208": 1.938}, "bond_angles_degrees": [86.6, 101.7, 106.4, 118.0, 119.0, 121.4]}, {"atom": "Al150", "bonds_angstrom": {"H271": 1.673, "O219": 1.844, "O236": 1.898, "O233": 1.942, "O199": 1.955, "O270": 1.991}}, {"atom": "O270", "bonds_angstrom": {"H272": 0.982, "Al157": 1.935, "Al150": 1.991, "Al174": 2.016}, "bond_angles_degrees": [92.3, 94.5, 106.2, 106.6, 124.6, 127.6]}], "end": [{"atom": "H271", "bonds_angstrom": {"H272": 0.777, "Al167": 1.861}, "bond_angles_degrees": [85.8]}, {"atom": "H272", "bonds_angstrom": {"H271": 0.777}}, {"atom": "Al167", "bonds_angstrom": {"O213": 1.721, "O220": 1.741, "O201": 1.763, "O200": 1.847, "H271": 1.861}}, {"atom": "Al158", "bonds_angstrom": {"O236": 1.736, "O267": 1.769, "O249": 1.799, "O208": 1.92}, "bond_angles_degrees": [87.5, 100.7, 105.9, 117.0, 118.0, 124.8]}, {"atom": "Al150", "bonds_angstrom": {"O233": 1.802, "O270": 1.836, "O219": 1.863, "O236": 1.919, "O199": 1.95}}, {"atom": "O270", "bonds_angstrom": {"Al157": 1.829, "Al150": 1.836, "Al174": 1.839}, "bond_angles_degrees": [94.9, 126.1, 131.8]}]}, "near_atoms_in_HSE06_angstrom": {"start": {"H272": [0.12, -0.56, -0.81], "H271": [0.08, 0.97, 0.78], "O270": [-0.85, -0.68, -0.75], "Al150": [-1.54, 0.8, 0.4], "Al167": [1.64, 1.18, 0.26], "O213": [2.04, -0.23, -0.71], "O236": [-1.57, -0.43, 1.84], "Al174": [-0.76, -2.64, -0.3], "O196": [0.93, -2.52, 0.02], "O199": [-1.5, 2.35, -0.8], "O220": [1.28, 2.74, -0.48], "Al157": [-1.46, -1.04, -2.55], "O201": [2.2, 1.17, 1.92], "O219": [-2.24, 2.12, 1.47], "O115": [0.09, -0.8, -3.36], "Al158": [-0.83, 0.14, 3.29], "O233": [-3.32, 0.07, 0.14], "O262": [-2.45, 0.5, -2.51], "O98": [-1.43, -2.79, -1.98], "O267": [0.8, -0.39, 3.69], "Al151": [-3.07, -1.47, 1.33], "O200": [3.49, 1.79, -0.21], "Al186": [3.82, 0.34, -1.25], "O249": [-0.88, 1.92, 3.62], "Al145": [-2.88, 3.25, 0.08], "Al190": [3.79, 1.92, 1.68], "Al188": [2.89, 3.6, -0.36], "Al161": [-1.88, -4.62, 1.38], "O208": [-2.28, -0.02, 4.56], "O73": [-2.94, -2.57, 3.83], "O194": [-0.49, -2.2, 4.95], "Al185": [-2.57, 1.95, 4.32], "O264": [-1.56, 1.35, -5.21], "Al181": [-1.44, -1.01, 5.88], "O255": [-3.63, -4.69, 2.32], "Ga11": [-2.04, 3.46, -5.67], "Zn44": [-2.45, 1.03, -7.56], "O104": [-1.97, 0.84, -9.7]}, "top, those over 0.1 Å from the start": {"H272": [0.0, 0.0, 0.0], "H271": [0.21, 0.55, 0.65], "O270": [-1.05, -0.67, -0.68], "Al150": [-1.79, 0.73, 0.35], "Al167": [1.78, 1.12, 0.11], "O213": [2.19, -0.3, -0.79], "O236": [-1.66, -0.4, 1.87], "Al174": [-0.74, -2.48, -0.28], "O220": [1.25, 2.66, -0.53], "Al157": [-1.43, -0.99, -2.47], "O201": [2.11, 1.16, 1.85], "O233": [-3.49, 0.18, 0.13], "Al151": [-3.03, -1.72, 1.7], "Al186": [3.91, 0.28, -1.28], "Al161": [-1.73, -4.65, 1.31], "O73": [-2.88, -2.4, 3.51], "O264": [-1.62, 1.23, -5.28], "O255": [-3.67, -4.71, 2.44], "Ga11": [-2.08, 3.66, -5.72], "Zn44": [-2.43, 1.03, -7.27]}, "end, those over 0.1 Å from the start": {"H272": [0.21, 0.06, 0.33], "H271": [0.31, 0.5, 0.96], "O270": [-1.1, -0.67, -0.69], "Al150": [-1.8, 0.7, 0.32], "Al167": [1.84, 1.14, 0.1], "O213": [2.19, -0.29, -0.78], "O236": [-1.67, -0.41, 1.88], "Al174": [-0.75, -2.43, -0.29], "O220": [1.24, 2.65, -0.53], "Al157": [-1.44, -0.98, -2.46], "O201": [2.13, 1.18, 1.84], "O233": [-3.51, 0.19, 0.13], "Al151": [-3.03, -1.73, 1.7], "Al186": [3.92, 0.27, -1.29], "Al161": [-1.7, -4.66, 1.29], "O73": [-2.88, -2.41, 3.51], "O264": [-1.61, 1.23, -5.29], "O255": [-3.68, -4.7, 2.45], "Ga11": [-2.08, 3.67, -5.73], "Zn44": [-2.43, 1.03, -7.26]}}, "run_times": ["r²SCAN relaxation in our DFT code (270 atoms): 64 s on 16 vCPUs (AMD EPYC).", "r²SCAN single point with a search for lower states in our DFT code, 4 runs (270 to 271 atoms): 129 to 271 s each on 16 vCPUs (AMD EPYC, Intel Xeon).", "sketches of the reaction's routes from a model of springs: 6 s on 2 vCPUs (AMD EPYC).", "searches for saddles and their ends with a learned potential, and not DFT (271 atoms): 67 s on one shared H100.", "r²SCAN single point in our DFT code, 4 runs (271 atoms): 44 to 89 s each on 16 vCPUs (AMD EPYC, Intel Xeon).", "r²SCAN relaxation of a reaction's end in our DFT code, 8 runs (271 atoms): 92 to 581 s each on 16 vCPUs (AMD EPYC, Intel Xeon).", "r²SCAN elastic band in our DFT code (271 atoms): 1,895 s on 16 vCPUs (Intel Xeon).", "HSE06 relaxation in our DFT code (270 atoms): 32 s on one H200.", "HSE06 single point with a search for lower states in our DFT code (270 atoms): 598 s on 32 vCPUs (AMD EPYC).", "HSE06 relaxation of a reaction's end in our DFT code, 2 runs (271 atoms): 18 s each on one H200.", "HSE06 elastic band in our DFT code (271 atoms): 114 s on one H200.", "HSE06 single point with a search for lower states in our DFT code, 3 runs (271 atoms): 35 to 39 s each on one H200.", "HISS single point with a search for lower states in our DFT code, 3 runs (271 atoms): 52 to 53 s each on one H200.", "HISS single point with a search for lower states in our DFT code (270 atoms): 909 s on 32 vCPUs (Intel Xeon).", "r²SCAN displacements of hydrogen in our DFT code, 3 runs (271 atoms): 284 to 566 s each on 16 vCPUs (AMD EPYC, Intel Xeon)."]}